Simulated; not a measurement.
{"formula": "Zn2TeSe", "space_group": "P-4m2", "property": "barrier to an ion's migration", "of": {"ion": "Zn", "charge": 2, "mechanism": "vacancy", "path": "the easiest"}, "method": {"name": "HSE06 in a supercell, on paths from nudged elastic bands in the learned potential PET-MAD", "program": "The DFT code, with UPET 0.3.1 and ASE 3.30 for the paths", "known_error": "In our tests on 21 barriers of charged defects in insulators, nearly all of them vacancies, HSE06 missed the measured one by 0.16 eV on average and was too low in 17, where r²SCAN missed by 0.13 eV."}, "notes": ["The barrier is the least energy, above the lowest form of one isolated vacancy, at which the hops that were found join into an endless path. The energy to make the vacancy, its binding to other defects, and zero-point motion are left out.", "The potential's own values, the neighbours at the saddle and the size corrections come from structures that the learned potential PET-MAD relaxed and DFT didn't. The potential was trained on r²SCAN, and has no notion of charge.", "Each energy has its own size correction, for the strain between the defect and its periodic copies, which the potential finds in a cell of 320 atoms. By a sum over point charges, the charge's interaction with its copies makes the barrier too high by about 0.6 eV divided by the static permittivity, which wasn't calculated.", "HSE06 samples the supercell's whole zone with one special k-point.", "Fixed settings of the search for hops, unless a run says otherwise: BFGS relaxes the defect's forms to 0.015 eV/Å or for 150 steps, whichever comes first. A band starts with 5 to 9 images between its ends, and has springs of 1 eV/Å² and the improved tangent. FIRE moves it to 0.3 eV/Å or for 25 steps, and then, with its top image climbing and looser limits for the others, to 0.04 eV/Å or for 80 steps. A band that passes a resting place is split there. A top image that hasn't settled is then moved on its own, by BFGS. A hop is given up if its ends relax to other places, if over 0.12 eV/Å is left on its top image, or if an atom jumps over 2.2 Å between images. In a larger cell BFGS relaxes each form and saddle to 0.01 eV/Å or for 110 steps, with a saddle kept from moving along its band. Any band still running 120 minutes into the search is stopped, and so is any relaxation at 180 minutes.", "Fixed settings of DFT's correction of a hop: it takes up to 10 quasi-Newton steps, which start from the potential's force constants and move no atom over 0.2 Å. They end once the next is predicted to change the energy by under 0.02 eV, or 0.06 after the last that is allowed, and that change is added. A saddle whose first forces reach 0.15 eV/Å (rms) is also tested by a step off it, if any step is left. HSE06 takes its own such steps after the semilocal functional's, from that one's geometry and force constants wherever it has settled the cell.", "The values leave out spin–orbit coupling.", "The remaining notes are on the crystal's structure and ground state.", "The gap in r²SCAN+rVV10 is typically 20 to 30% too narrow, by our tests.", "With spin–orbit coupling a gap in r²SCAN+rVV10 is usually too narrow, so it needn't be nearer the real one than the gap without."], "caution": "Some of these results are doubtful; see the notes after them.", "values": {"barrier_eV": 0.94, "path_crosses_the_crystal": "along a, or along a like direction in a separate row", "hops_calculated_in_DFT": [{"between": "two Zn sites", "length_Å": 4.15, "direction": "along a", "saddle_above_the_lowest_form_eV": 0.94}], "neighbours_of_the_moving_ion": {"at_the_limiting_saddle": "1 Se at 2.33 Å and 4 Te at 2.86 to 2.89 Å", "nearest_other_atom_there": "Zn at 3.30 Å", "nearest_Se_there_had_they_not_moved": "2.08 Å", "nearest_Se_when_it_is_on_its_lattice_site": "2 at 2.48 Å"}, "size_correction_in_the_barrier_eV": -0.08, "by_the_learned_potential_alone": {"barrier_eV": 1.09, "energies_along_the_limiting_hop_without_size_correction_eV": [0.0, 0.24, 0.67, 1.03, 1.18, 1.03, 0.64, 0.24, 0.0], "limiting_hop_bows_by_Å": 0.8}}, "structure": {"cell": {"a": 4.152, "c": 5.847}, "sites": [["Zn", "2g", 0, 0.5, 0.2686], ["Te", "1a", 0, 0, 0], ["Se", "1c", 0.5, 0.5, 0.5]], "relaxed_in": "r²SCAN+rVV10", "starting_structure": "an ordered model of a disordered alloy, made by putting other elements into a structure from the Materials Project or the Crystallography Open Database and relaxing it with the learned potential PET-OMat"}, "ground_state": {"method": "r²SCAN+rVV10", "program": "dft", "energy_above_hull_meV_per_atom": 25, "magnetic_order": "none"}, "notes_on_the_results": {"notes": ["The supercell has 64 atoms and repeats every 11.7 Å, with the crystal's lattice held. The vacancy is made by removing Zn²⁺, against a uniform background charge, so no polaron goes with it. The lattice is r²SCAN+rVV10's, and HSE06's own could give another barrier. Nothing is added to HSE06 for the dispersion forces that the ground state's method has. The potential has no notion of charge, so its own energies may be those of another charge.", "For the saddle, DFT's energy is that of a structure which the potential relaxed and DFT didn't, since DFT's forces on it were already small.", "For comparison, r²SCAN+rVV10 by the DFT code puts the limiting saddle 0.95 eV above the same form of the vacancy, with the same correction for the cell's size, where HSE06 has 0.94. The semilocal functional's forces were already small for the vacancy and the saddle, which it left as the potential had relaxed them.", "On the vacancy as the potential had relaxed it, HSE06 found forces of 0.06 eV/Å (rms), and took 1 step, which moved atoms by up to 0.04 Å. On the saddle as the potential had relaxed it, HSE06 found forces of 0.05 eV/Å (rms), so small that the gain from relaxing was only estimated.", "HSE06's barrier was sought only for the easiest path. In the semilocal functional, the easiest path takes 0.95 eV, and joining hops into one network in all three directions takes 1.24 eV, by a calculation that rests partly on structures which only the potential relaxed.", "In the supercell the potential has 1.18 eV for the saddle that limits its own easiest path, and on the same structures, with no atom moved, a second potential, PET-OMat, has 1.00 eV.", "The search follows a limited number of forms and hops, and can miss a lower path. Of 6 candidate hops, all were followed to a saddle.", "The remaining notes are on the crystal's structure and ground state.", "Another structure of this formula, one from Alexandria in space group I-42d, lies 11 meV per atom below the crystal."]}, "run_times": {"this_property": ["HSE06 single point, 4 runs: from 9 s (4 atoms, 64 k-points) to 1.7 min (63 atoms, 1 k-point, charged cell) on 16 vCPUs (AMD EPYC), summing to 4.4 min.", "The learned potential PET-MAD, relaxations and nudged elastic bands for a vacancy's hops (63 atoms, at least 6 paths, minima and saddles relaxed again with 319 atoms): 3.6 min on 16 vCPUs (Intel Xeon).", "The learned potential PET-MAD, finite-difference Hessian to precondition DFT's steps, 2 runs (63 atoms): 56 to 57 s each on 4 vCPUs (AMD EPYC).", "r²SCAN+rVV10 single point, 2 runs (63 atoms, 1 k-point, charged cell): 46 s each on 4 vCPUs (AMD EPYC).", "Together these used 2.4 vCPU-hours."]}}